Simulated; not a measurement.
{"formula": "Ba2Pt4InSb3", "space_group": "P-4m2", "property": "Mössbauer parameters", "of": {"nucleus": "121Sb"}, "method": {"name": "r²SCAN", "program": "dft", "known_error": "In our tests its isomer shifts missed 16 measured ones by 0.5 mm/s on average, and its quadrupole couplings missed 83 measured ones of various elements, three of them Sb's, by 10% in the median."}, "notes": ["The parameters are for atoms at rest. Velocities are for the γ ray of 37.13 keV. The coupling is eQVzz, for the ground level's tabulated quadrupole moment Q of −543 mb (Stone, IAEA, INDC(NDS)-0833, 2021). A site's number counts its element's sites in the structure's order.", "The isomer shift is against InSb, from the density at the nucleus by a straight line that is fitted to the measured shifts of 16 sites. In our tests that line put InSb itself at +0.47 mm/s, and not at zero. How well it ranks similar crystals hasn't been tested.", "Spin–orbit coupling is left out, which can move the gradients at and beside Pt, In and Sb. In our tests it moved some heavy elements' by next to nothing, and Bi's in Bi₂Se₃ by over half."], "structure": {"cell": {"a": 4.755, "c": 10.704}, "sites": [["Ba", "2g", 0, 0.5, 0.2447], ["Pt", "1a", 0, 0, 0], ["Pt", "1b", 0.5, 0.5, 0], ["Pt", "2g", 0, 0.5, 0.6248], ["In", "1c", 0.5, 0.5, 0.5], ["Sb", "1d", 0, 0, 0.5], ["Sb", "2g", 0, 0.5, 0.8777]], "relaxed_in": "r²SCAN", "starting_structure": "a calculated one from the Alexandria database"}, "values": {"sites": {"Sb1": {"isomer_shift_mm_per_s": 0.78, "quadrupole_coupling_mm_per_s": 5.37, "Vzz_1e21_V_per_m2": -12.3, "asymmetry": 0, "Vzz_axis": "along c"}, "Sb2": {"isomer_shift_mm_per_s": 1.08, "quadrupole_coupling_mm_per_s": 1.23, "Vzz_1e21_V_per_m2": -2.82, "asymmetry": 0.73, "Vzz_axis": "at right angles to c"}}, "mean_isomer_shift_mm_per_s": 0.98}, "ground_state": {"method": "r²SCAN", "program": "dft", "energy_above_hull_meV_per_atom": 15, "magnetic_order": "none"}, "notes_on_the_results": {"notes": ["By Löwdin's projections, Sb1's valence shell holds 1.54 s and 3.32 p electrons, of which the p orbital along the axis of Vzz holds 1.20 electrons, and the two across it 1.06 each on average; Sb2's valence shell holds 1.57 s and 3.39 p electrons, of which the p orbital along the axis of Vzz holds 1.15 electrons, and the two across it 1.12 each on average. These counts move charge from anions to cations, so they compare only between sites with like neighbours, and to about 0.03 electron. In our tests an imbalance of under 0.2 electron followed the gradient poorly. In a few test crystals an s electron was worth about −19 mm/s of shift, and a p electron +1."]}, "run_times": {"this_property": ["r²SCAN single point with electric field gradients, 2 runs (10 atoms): 20 s (768 k-points) and 43 s (1,620 k-points) on 16 vCPUs (AMD EPYC).", "r²SCAN single point (10 atoms, 384 k-points): 51 s on 4 vCPUs (AMD EPYC).", "Together these used 20 vCPU-minutes."]}}